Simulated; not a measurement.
{"formula": "Zn2GeS4", "space_group": "I-42m", "property": "Seebeck coefficient against doping and temperature", "of": {"carriers": "holes"}, "method": {"name": "Boltzmann equation at a constant relaxation time, on r²SCAN's bands with spin–orbit coupling", "program": "The DFT code and BoltzTraP2 26.3.1", "known_error": "In our only tests with gaps over 1 eV in r²SCAN, on three oxides and TiCoSb, whose gaps reach 2.2 eV, it fell short of all 14 measured coefficients, typically by a third."}, "notes": ["BoltzTraP2 interpolated the bands from 261 k-points that symmetry leaves distinct, and misses further points near the edges by about 1 meV.", "Each mass is that of one parabolic band with as many holes and the same conductivity or Seebeck coefficient.", "The values without an axis are for grains of all orientations side by side.", "While one sign of carrier conducts, the coefficient depends on how the relaxation time changes with energy, and not on its length. The second set of values has scattering in proportion to the density of states, which in doped crystals missed measurements by more, nearly always falling short, and sometimes had the wrong sign.", "Doping only moves the Fermi level in the static crystal's bands, which is crude at 10²¹ per cm³. Phonon drag and polarons are left out, and whether the crystal can be so doped or so heated isn't calculated.", "The remaining notes are on the crystal's structure and ground state.", "The gap in r²SCAN is typically 20 to 30% too narrow, by our tests."], "caution": "Some of these results are doubtful; see the notes after them.", "structure": {"cell": {"a": 5.456, "c": 9.988}, "sites": [["Zn", "4d", 0, 0.5, 0.25], ["Ge", "2a", 0, 0, 0], ["S", "8i", 0.2445, 0.2445, 0.1179]], "relaxed_in": "r²SCAN", "starting_structure": "a calculated one from the Materials Project"}, "values": {"net_doping_per_cm3": [1e+18, 1e+19, 1e+20, 1e+21], "seebeck_coefficient_microvolt_per_K": {"300 K": [672, 475, 285, 125], "600 K": [777, 578, 381, 193], "900 K": [820, 622, 424, 229]}, "seebeck_coefficient_with_scattering_by_density_of_states_microvolt_per_K": {"300 K": [528, 333, 166, 52], "600 K": [682, 484, 291, 127], "900 K": [767, 569, 372, 194]}, "seebeck_coefficient_by_axis_microvolt_per_K": {"a": {"300 K": [669, 472, 282, 122], "600 K": [772, 574, 376, 188], "900 K": [817, 619, 421, 226]}, "c": {"300 K": [676, 479, 292, 132], "600 K": [784, 586, 389, 200], "900 K": [825, 627, 429, 233]}}, "conductivity_over_relaxation_time_1e18_per_ohm_m_s": {"300 K": [0.024, 0.24, 2.4, 21], "600 K": [0.018, 0.18, 1.8, 16], "900 K": [0.014, 0.14, 1.4, 13]}, "conductivity_over_relaxation_time_by_axis_1e18_per_ohm_m_s": {"a": {"300 K": [0.023, 0.23, 2.2, 19], "600 K": [0.016, 0.16, 1.6, 14], "900 K": [0.012, 0.12, 1.2, 11]}, "c": {"300 K": [0.026, 0.26, 2.6, 24], "600 K": [0.021, 0.21, 2.1, 19], "900 K": [0.017, 0.17, 1.6, 16]}}, "fermi_level_below_the_valence_band_top_eV": {"300 K": [-0.12, -0.06, 0.01, 0.09], "600 K": [-0.32, -0.2, -0.08, 0.05], "900 K": [-0.55, -0.37, -0.19, -0.01]}, "conductivity_mass_in_electron_masses": {"300 K": [1.2, 1.2, 1.2, 1.3], "600 K": [1.6, 1.6, 1.6, 1.8], "900 K": [2.0, 2.0, 2.1, 2.2]}, "seebeck_mass_in_electron_masses": {"300 K": [4.0, 4.0, 4.2, 4.8], "600 K": [4.5, 4.5, 4.5, 4.5], "900 K": [4.2, 4.2, 4.2, 4.1]}, "highest_power_factor_over_relaxation_time_1e10_W_per_m_K2_s": {"300 K": 33, "600 K": 59, "900 K": 67}, "doping_at_that_power_factor_per_cm3": {"300 K": 9e+20, "600 K": 1e+21, "900 K": 1e+21}, "seebeck_coefficient_at_that_power_factor_microvolt_per_K": {"300 K": 134, "600 K": 193, "900 K": 229}, "gap_of_these_bands_eV": 2.94}, "ground_state": {"method": "r²SCAN", "program": "dft", "energy_above_hull_meV_per_atom": 7, "magnetic_order": "none"}, "notes_on_the_results": {"notes": ["The bands have a gap of 2.94 eV, against a gap of 2.95 eV without spin–orbit coupling.", "Within 0.3 eV of their top, the valence bands have maxima at Γ (one valley), at the zone-boundary point k = (0.5, 0.5, 0) (2 valleys, 0.06 eV lower), at Γ (one valley, 0.07 eV lower) and at Γ (one valley, 0.12 eV lower). Here k is in the reciprocal axes of the conventional cell. Valleys with a barrier of under 15 meV between them count as one.", "The highest power factor is sought among the dopings of 10¹⁷ to 10²¹ per cm³ that give the coefficient the carriers' own sign, and leave the Fermi level within 0.5 eV of the gap. At 600 and 900 K it is still rising at one of those limits."]}, "run_times": {"this_property": ["r²SCAN+SOC single point with band energies, 3 runs (7 atoms, 75 k-points): from 7 s (bands at 30 k-points) to 19 s (bands at 130 k-points) on 16 vCPUs (AMD EPYC), summing to 42 s.", "BoltzTraP2, band interpolation and Boltzmann transport (7 atoms, 16 bands, 261 irreducible k-points): 8 s on 4 vCPUs (AMD EPYC).", "BoltzTraP2, band interpolation and search for valleys (7 atoms, 16 bands, 261 irreducible k-points): 4 s on 4 vCPUs (AMD EPYC).", "Together these used 12 vCPU-minutes."]}}